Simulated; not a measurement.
{"formula": "Ba2YScTe5", "space_group": "Cmc2_1", "property": "effective masses", "method": {"name": "r²SCAN+rVV10 without spin–orbit coupling or phonons, as the bare bands' conductivity masses, averaged over each edge's carriers at 300 K", "program": "The DFT code and BoltzTraP2 26.3.1", "known_error": "In our tests against HSE06 with spin–orbit coupling, r²SCAN's mean masses were 8% off for the electrons of 12 semiconductors and 13% off for the holes of nine, which were mostly too light."}, "notes": ["A carrier's mass is the harmonic mean over directions.", "The distance to the next band is the least at one k-point, among the states within 0.1 eV of the edge.", "Spin–orbit coupling on its heavy atoms can change the masses markedly.", "Coordinates of k are in the reciprocal axes of the conventional cell.", "The remaining notes are on the crystal's structure and ground state.", "The gap in r²SCAN+rVV10 is typically 20 to 30% too narrow, by our tests.", "With spin–orbit coupling a gap in r²SCAN+rVV10 is usually too narrow, so it needn't be nearer the real one than the gap without."], "values": {"electron_mass_mₑ": 0.47, "electron_masses_by_direction_mₑ": {"along a": 0.29, "along c": 0.49, "along b": 1.1}, "electron_density_of_states_mass_mₑ": 0.52, "effective_density_of_conduction_states_at_300_K_per_cm3": 9.5e+18, "conduction_bottom_at": "zone-boundary point k = (0, 1, 0)", "distance_to_the_next_conduction_band_eV": 0.44, "hole_mass_mₑ": 0.45, "hole_masses_by_direction_mₑ": {"along b": 0.23, "along c": 0.88, "along a": 0.94}, "hole_density_of_states_mass_mₑ": 0.53, "effective_density_of_valence_states_at_300_K_per_cm3": 9.7e+18, "valence_top_at": "Γ", "distance_to_the_next_valence_band_eV": 0.13}, "structure": {"cell": {"a": 4.62, "b": 19.038, "c": 14.578}, "sites": [["Ba", "4a", 0, 0.1072, 0], ["Ba", "4a", 0, 0.1426, 0.379], ["Y", "4a", 0, 0.2112, 0.6706], ["Sc", "4a", 0, 0.472, 0.2385], ["Te", "4a", 0, 0.0517, 0.6336], ["Te", "4a", 0, 0.283, 0.031], ["Te", "4a", 0, 0.3226, 0.3101], ["Te", "4a", 0, 0.3726, 0.6889], ["Te", "4a", 0, 0.488, 0.9198]], "relaxed_in": "r²SCAN+rVV10", "starting_structure": "a calculated one from the Alexandria database"}, "ground_state": {"method": "r²SCAN+rVV10", "program": "dft", "energy_above_hull_meV_per_atom": 44, "magnetic_order": "none"}, "run_times": {"this_property": ["r²SCAN+rVV10 single point with band energies, 6 runs (18 atoms, 20 k-points): from 14 s (bands at 28 k-points) to 92 s (bands at 320 k-points) on 16 vCPUs (AMD EPYC), summing to 5.7 min.", "BoltzTraP2, band interpolation and Boltzmann transport (18 atoms, 5 bands, 482 irreducible k-points): 13 s on 4 vCPUs (AMD EPYC).", "Together these used 92 vCPU-minutes."]}}